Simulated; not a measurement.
{"formula": "TlIn3S5", "space_group": "C2/m", "property": "Seebeck coefficient against doping and temperature", "of": {"carriers": "holes"}, "method": {"name": "Boltzmann equation at a constant relaxation time, on r²SCAN's bands with spin–orbit coupling", "program": "The DFT code and BoltzTraP2 26.3.1", "known_error": "In our only tests with gaps over 1 eV in r²SCAN, on three oxides and TiCoSb, whose gaps reach 2.2 eV, it fell short of all 14 measured coefficients, typically by a third. Our checks add no k-points between the lines that a note describes, so a value can occasionally be off by several times what they show, above all where many bands cross near an edge, as in a supercell."}, "notes": ["Each mass is that of one parabolic band with as many holes and the same conductivity or Seebeck coefficient.", "The values without an axis are for grains of all orientations side by side. In so low a symmetry the axes are the conductivity's principal ones, which are found anew at each doping and temperature.", "While one sign of carrier conducts, the coefficient depends on how the relaxation time changes with energy, and not on its length. The second set of values has scattering in proportion to the density of states, which in doped crystals missed measurements by more, nearly always falling short, and sometimes had the wrong sign.", "Doping only moves the Fermi level in the static crystal's bands, which is crude at 10²¹ per cm³. Phonon drag and polarons are left out, and whether the crystal can be so doped or so heated isn't calculated.", "The remaining notes are on the crystal's structure and ground state.", "The gap in r²SCAN is typically 20 to 30% too narrow, by our tests."], "caution": "Some of these results are doubtful; see the notes after them.", "structure": {"cell": {"a": 20.585, "b": 3.86, "c": 12.926, "beta": 121.52}, "sites": [["Tl", "4i", 0.2372, 0, 0.2987], ["In", "2a", 0, 0, 0], ["In", "2c", 0, 0, 0.5], ["In", "4i", 0.3374, 0, 0.0986], ["In", "4i", 0.4537, 0, 0.6947], ["S", "4i", 0.0725, 0, 0.8894], ["S", "4i", 0.113, 0, 0.4498], ["S", "4i", 0.239, 0, 0.8709], ["S", "4i", 0.4128, 0, 0.8442], ["S", "4i", 0.4357, 0, 0.3435]], "relaxed_in": "r²SCAN", "starting_structure": "a measured one from the Crystallography Open Database"}, "values": {"net_doping_per_cm3": [1e+18, 1e+19, 1e+20, 1e+21], "seebeck_coefficient_microvolt_per_K": {"300 K": [612, 414, 217, 67], "600 K": [708, 510, 314, 149], "900 K": [777, 579, 382, 201]}, "seebeck_coefficient_with_scattering_by_density_of_states_microvolt_per_K": {"300 K": [587, 388, 190, 0], "600 K": [652, 454, 256, 73], "900 K": [707, 509, 312, 127]}, "seebeck_coefficient_by_axis_microvolt_per_K": {"best conducting": {"300 K": [610, 412, 213, 85], "600 K": [720, 522, 327, 163], "900 K": [789, 591, 394, 212]}, "second": {"300 K": [614, 415, 218, 35], "600 K": [683, 484, 287, 115], "900 K": [745, 547, 350, 172]}, "third": {"300 K": [618, 420, 231, 112], "600 K": [757, 559, 365, 190], "900 K": [820, 622, 424, 231]}}, "conductivity_over_relaxation_time_1e18_per_ohm_m_s": {"300 K": [0.019, 0.19, 1.8, 11], "600 K": [0.013, 0.13, 1.3, 9.9], "900 K": [0.01, 0.1, 0.98, 8.6]}, "conductivity_over_relaxation_time_by_axis_1e18_per_ohm_m_s": {"best conducting": {"300 K": [0.027, 0.27, 2.6, 15], "600 K": [0.018, 0.18, 1.8, 15], "900 K": [0.015, 0.15, 1.5, 13]}, "second": {"300 K": [0.026, 0.25, 2.4, 14], "600 K": [0.017, 0.17, 1.6, 11], "900 K": [0.011, 0.11, 1.1, 8.7]}, "third": {"300 K": [0.0049, 0.049, 0.46, 3.9], "600 K": [0.0043, 0.042, 0.42, 4.0], "900 K": [0.0041, 0.041, 0.41, 3.9]}}, "fermi_level_below_the_valence_band_top_eV": {"300 K": [-0.13, -0.07, -0.01, 0.1], "600 K": [-0.32, -0.2, -0.08, 0.07], "900 K": [-0.53, -0.35, -0.17, 0.03]}, "conductivity_mass_in_electron_masses": {"300 K": [1.5, 1.5, 1.5, 2.5], "600 K": [2.2, 2.2, 2.2, 2.9], "900 K": [2.8, 2.8, 2.9, 3.3]}, "seebeck_mass_in_electron_masses": {"300 K": [2.5, 2.5, 2.4, 2.3], "600 K": [2.6, 2.6, 2.7, 3.0], "900 K": [3.0, 3.0, 3.0, 3.2]}, "highest_power_factor_over_relaxation_time_1e10_W_per_m_K2_s": {"300 K": 9.0, "600 K": 22, "900 K": 35}, "doping_at_that_power_factor_per_cm3": {"300 K": 2e+20, "600 K": 1e+21, "900 K": 1e+21}, "seebeck_coefficient_at_that_power_factor_microvolt_per_K": {"300 K": 178, "600 K": 149, "900 K": 201}, "gap_of_these_bands_eV": 2.1}, "ground_state": {"method": "r²SCAN", "program": "dft", "energy_above_hull_meV_per_atom": 0, "magnetic_order": "none"}, "notes_on_the_results": {"notes": ["The bands have a gap of 2.10 eV, against a gap of 2.13 eV without spin–orbit coupling.", "Within 0.3 eV of their top, the valence bands have maxima at the zone-boundary point k = (0, 0, 0.5) (one valley), at a point near k = (0.88, 0.08, −0.16) (2 valleys, 0.14 eV lower), at a point near k = (0, 0.33, 0) (2 valleys, 0.20 eV lower), at a point near k = (0.37, 0.15, 0.26) (4 valleys, 0.23 eV lower) and further off at other points. Here k is in the reciprocal axes of the conventional cell. Valleys with a barrier of under 15 meV between them count as one. Where two bands cross, the interpolation can make the crossing look like a valley.", "The sums count the calculated bands' states within 1.2 eV of the band edges, with BoltzTraP2's limit on the Fermi function's argument (fd._FD_XMAX) set to 60. For the second set, our script finds the mean squared velocity at each energy in bins of 0.005 meV, on up to eight randomly shifted k-meshes.", "BoltzTraP2 interpolated the bands from 548 k-points that symmetry leaves distinct, and misses further points near the edges by about 2 meV. The crystal's lattice planes lie up to 11.0 Å apart, so each k-point near a band edge was put on a line of 12 across the zone, at right angles to those planes. As a check, the sums were repeated with lines of half as many, and with a Fourier series that is smoother from one line to the next, each time with other random shifts. That changes the given tables of Seebeck coefficients and conductivities by 5% or less, with a coefficient's size taken as at least 86 μV/K and at most 500.", "The highest power factor is sought among the dopings of 10¹⁷ to 10²¹ per cm³ that give the coefficient the carriers' own sign, and leave the Fermi level within 0.5 eV of the gap. At 600 and 900 K it is still rising at one of those limits."]}, "run_times": {"this_property": ["r²SCAN+SOC single point with band energies, 3 runs (18 atoms, 24 k-points): from 25 s (bands at 36 k-points) to 1.8 min (bands at 183 k-points) on 16 vCPUs (AMD EPYC), summing to 3.0 min.", "r²SCAN+SOC single point with band energies, 2 runs (18 atoms, 24 k-points): 3.8 min (bands at 142 k-points) and 4.1 min (bands at 141 k-points) on 16 vCPUs (Intel Xeon).", "BoltzTraP2, band interpolation and Boltzmann transport, 3 runs (18 atoms, 21 bands): from 12 s (341 irreducible k-points) to 14 s (548 irreducible k-points) on 4 vCPUs (Intel Xeon), summing to 39 s.", "BoltzTraP2, band interpolation and search for valleys (18 atoms, 21 bands, 271 irreducible k-points): 4 s on 4 vCPUs (Intel Xeon).", "Together these used 2.9 vCPU-hours."]}}